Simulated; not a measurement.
{"series": "A molecule breaks one of a surface atom's bonds (the etchant: HF; the surface: β-Si₃N₄(0001) with 6.0 NH₂ and 6.0 NH per nm²; the site: 1; the bond: to *NH (a back bond); the atom's end groups: (CH₃); the atom's bonds to the solid: 3)", "what_changes": "the proton's relay", "about": "These values are gathered from the members' own records, and the series may have further members that aren't given here. A pair of members is compared in the methods that have both. The methods disagree on it if two put it in opposite orders, each by more than any stated margin, and it's otherwise too close to tell if one is within that margin. Signs are counted likewise. A percentage is null where the mean size is within the margin. Agreement between methods doesn't show that they're right.", "quantities": [{"quantity": "the barrier from the lowest earlier minimum on the surface to the saddle, in eV", "methods_and_checks": ["Plane-wave PAW DFT on slabs in VASP 6.6.1, with no zero-point terms. A learned potential proposed the structures, r²SCAN+rVV10 converged them, and any other method is a single point on those. Where 17 saddles from the same search were set against experiments, mostly for small molecules on silicon and metals, r²SCAN+rVV10's energy from the gas was off by 0.38 eV on average (70% of their mean size), and too low in 16. Against seven measured activation energies of eliminations from silanes, halodisilanes and germanes in the gas, r²SCAN+rVV10 with zero-point terms was off by 0.18 eV on average (8%), and missed our mark on the changes between like reactions (0.28 eV off, or about 100% of their mean size). On those molecules ωB97M-V (7%) and CCSD(T) (5%) met our marks. The highest step of one atom's removal didn't predict the measured activation energies of eight whole etches of Si and SiO₂, and missed our mark. Three of those, all by halogens or their atoms, had a stage for which no path to a stable product was found, and the other five were off by 0.8 eV on average (about 80%). These checks, and any counts of repeated searches, are from calculations in our DFT code, another code. The quickest 26 of 28 steps that were searched afresh in both codes had the same sort of outcome, though in one a search found only a part of the path. Their r²SCAN+rVV10 barriers and other energies differed by a mean 0.018 eV (under 2%), and by at most 0.05 eV but for two reaction energies (0.13 and 0.28 eV), whose searches probably found different products. The other 2 weren't compared. RPBE has no dispersion term, so can put a state that dispersion binds, as it does a large adsorbed molecule, far too high. The methods' agreement is therefore also counted without it. A value “on a cluster” is a hybrid's on the slab, corrected to the named method on a cluster that is cut from it, and so isn't independent of that hybrid's."], "members": [{"member": "H₂O", "note": "Its own record lists a doubt. The bond may stay as a dative one, so this is an addition across it. In its adsorbed complex a proton is shared or has passed to a base.", "r²SCAN+rVV10": 1.35, "CCSD(T) on a cluster": 1.36, "HSE06-D3(BJ)": 1.41, "rev-vdW-DF2": 1.35, "RPBE": 1.64, "ωB97M-V on a cluster": 1.27}, {"member": "none", "note": "Its own record lists a doubt. The bond may stay as a dative one, so this is an addition across it.", "r²SCAN+rVV10": 1.39, "CCSD(T) on a cluster": 1.6, "HSE06-D3(BJ)": 1.53, "rev-vdW-DF2": 1.38, "RPBE": 1.71, "ωB97M-V on a cluster": 1.49}], "agreement": {"margin": 0.03, "all methods but CCSD(T) on a cluster and RPBE and ωB97M-V on a cluster": {"on_each_member's_sign": {"agree": 2, "disagree": 0}, "on_each_pair's_order": {"agree": 0, "disagree": 0, "too_close_to_tell": 1}}, "all methods": {"on_each_member's_sign": {"agree": 2, "disagree": 0}, "on_each_pair's_order": {"agree": 0, "disagree": 0, "too_close_to_tell": 1}}, "HSE06-D3(BJ) against r²SCAN+rVV10": {"on_each_member's_sign": {"agree": 2, "disagree": 0}, "on_each_pair's_order": {"agree": 1, "disagree": 0}, "mean_difference": 0.1, "mean_absolute_difference_as_percent_of_the_mean_size": 7.3, "mean_absolute_difference_in_changes_between_members_as_percent_of_their_mean_size": 200.0}, "rev-vdW-DF2 against r²SCAN+rVV10": {"on_each_member's_sign": {"agree": 2, "disagree": 0}, "on_each_pair's_order": {"agree": 0, "disagree": 0, "too_close_to_tell": 1}, "mean_difference": -0.005, "mean_absolute_difference_as_percent_of_the_mean_size": 0.4, "mean_absolute_difference_in_changes_between_members_as_percent_of_their_mean_size": 25.0}, "CCSD(T) on a cluster against r²SCAN+rVV10": {"on_each_member's_sign": {"agree": 2, "disagree": 0}, "on_each_pair's_order": {"agree": 1, "disagree": 0}, "mean_difference": 0.11, "mean_absolute_difference_as_percent_of_the_mean_size": 8.0, "mean_absolute_difference_in_changes_between_members_as_percent_of_their_mean_size": 500.0}, "RPBE against r²SCAN+rVV10": {"on_each_member's_sign": {"agree": 2, "disagree": 0}, "on_each_pair's_order": {"agree": 1, "disagree": 0}, "mean_difference": 0.305, "mean_absolute_difference_as_percent_of_the_mean_size": 22.3, "mean_absolute_difference_in_changes_between_members_as_percent_of_their_mean_size": 75.0}, "ωB97M-V on a cluster against r²SCAN+rVV10": {"on_each_member's_sign": {"agree": 2, "disagree": 0}, "on_each_pair's_order": {"agree": 1, "disagree": 0}, "mean_difference": 0.01, "mean_absolute_difference_as_percent_of_the_mean_size": 6.6, "mean_absolute_difference_in_changes_between_members_as_percent_of_their_mean_size": 450.0}}}, {"quantity": "the largest rise on the whole way from the reactants to the products, any desorption included, in eV", "methods_and_checks": ["Plane-wave PAW DFT on slabs in VASP 6.6.1, with no zero-point terms. A learned potential proposed the structures, r²SCAN+rVV10 converged them, and any other method is a single point on those. Where 17 saddles from the same search were set against experiments, mostly for small molecules on silicon and metals, r²SCAN+rVV10's energy from the gas was off by 0.38 eV on average (70% of their mean size), and too low in 16. Against seven measured activation energies of eliminations from silanes, halodisilanes and germanes in the gas, r²SCAN+rVV10 with zero-point terms was off by 0.18 eV on average (8%), and missed our mark on the changes between like reactions (0.28 eV off, or about 100% of their mean size). On those molecules ωB97M-V (7%) and CCSD(T) (5%) met our marks. The highest step of one atom's removal didn't predict the measured activation energies of eight whole etches of Si and SiO₂, and missed our mark. Three of those, all by halogens or their atoms, had a stage for which no path to a stable product was found, and the other five were off by 0.8 eV on average (about 80%). These checks, and any counts of repeated searches, are from calculations in our DFT code, another code. The quickest 26 of 28 steps that were searched afresh in both codes had the same sort of outcome, though in one a search found only a part of the path. Their r²SCAN+rVV10 barriers and other energies differed by a mean 0.018 eV (under 2%), and by at most 0.05 eV but for two reaction energies (0.13 and 0.28 eV), whose searches probably found different products. The other 2 weren't compared. RPBE has no dispersion term, so can put a state that dispersion binds, as it does a large adsorbed molecule, far too high. The methods' agreement is therefore also counted without it. A value “on a cluster” is a hybrid's on the slab, corrected to the named method on a cluster that is cut from it, and so isn't independent of that hybrid's."], "members": [{"member": "H₂O", "note": "Its own record lists a doubt. The bond may stay as a dative one, so this is an addition across it. In its adsorbed complex a proton is shared or has passed to a base. It includes the relay's own desorption. In r²SCAN+rVV10 its surface after the step lies 0.23 eV above the lowest product found, so a better way to the gas may need up to that much less.", "r²SCAN+rVV10": 2.0, "CCSD(T) on a cluster": 1.87, "HSE06-D3(BJ)": 1.99, "rev-vdW-DF2": 1.95, "RPBE": 1.81, "ωB97M-V on a cluster": 1.86}, {"member": "none", "note": "Its own record lists a doubt. The bond may stay as a dative one, so this is an addition across it.", "r²SCAN+rVV10": 1.39, "CCSD(T) on a cluster": 1.6, "HSE06-D3(BJ)": 1.53, "rev-vdW-DF2": 1.38, "RPBE": 1.71, "ωB97M-V on a cluster": 1.49}], "agreement": {"margin": 0.03, "all methods but CCSD(T) on a cluster and RPBE and ωB97M-V on a cluster": {"on_each_member's_sign": {"agree": 2, "disagree": 0}, "on_each_pair's_order": {"agree": 1, "disagree": 0}}, "all methods": {"on_each_member's_sign": {"agree": 2, "disagree": 0}, "on_each_pair's_order": {"agree": 1, "disagree": 0}}, "HSE06-D3(BJ) against r²SCAN+rVV10": {"on_each_member's_sign": {"agree": 2, "disagree": 0}, "on_each_pair's_order": {"agree": 1, "disagree": 0}, "mean_difference": 0.065, "mean_absolute_difference_as_percent_of_the_mean_size": 4.4, "mean_absolute_difference_in_changes_between_members_as_percent_of_their_mean_size": 24.6}, "rev-vdW-DF2 against r²SCAN+rVV10": {"on_each_member's_sign": {"agree": 2, "disagree": 0}, "on_each_pair's_order": {"agree": 1, "disagree": 0}, "mean_difference": -0.03, "mean_absolute_difference_as_percent_of_the_mean_size": 1.8, "mean_absolute_difference_in_changes_between_members_as_percent_of_their_mean_size": 6.6}, "CCSD(T) on a cluster against r²SCAN+rVV10": {"on_each_member's_sign": {"agree": 2, "disagree": 0}, "on_each_pair's_order": {"agree": 1, "disagree": 0}, "mean_difference": 0.04, "mean_absolute_difference_as_percent_of_the_mean_size": 10.0, "mean_absolute_difference_in_changes_between_members_as_percent_of_their_mean_size": 55.7}, "RPBE against r²SCAN+rVV10": {"on_each_member's_sign": {"agree": 2, "disagree": 0}, "on_each_pair's_order": {"agree": 1, "disagree": 0}, "mean_difference": 0.065, "mean_absolute_difference_as_percent_of_the_mean_size": 15.0, "mean_absolute_difference_in_changes_between_members_as_percent_of_their_mean_size": 83.6}, "ωB97M-V on a cluster against r²SCAN+rVV10": {"on_each_member's_sign": {"agree": 2, "disagree": 0}, "on_each_pair's_order": {"agree": 1, "disagree": 0}, "mean_difference": -0.02, "mean_absolute_difference_as_percent_of_the_mean_size": 7.1, "mean_absolute_difference_in_changes_between_members_as_percent_of_their_mean_size": 39.3}}}, {"quantity": "the saddle's energy from the gas, in eV", "methods_and_checks": ["Plane-wave PAW DFT on slabs in VASP 6.6.1, with no zero-point terms. A learned potential proposed the structures, r²SCAN+rVV10 converged them, and any other method is a single point on those. Where 17 saddles from the same search were set against experiments, mostly for small molecules on silicon and metals, r²SCAN+rVV10's energy from the gas was off by 0.38 eV on average (70% of their mean size), and too low in 16. Against seven measured activation energies of eliminations from silanes, halodisilanes and germanes in the gas, r²SCAN+rVV10 with zero-point terms was off by 0.18 eV on average (8%), and missed our mark on the changes between like reactions (0.28 eV off, or about 100% of their mean size). On those molecules ωB97M-V (7%) and CCSD(T) (5%) met our marks. The highest step of one atom's removal didn't predict the measured activation energies of eight whole etches of Si and SiO₂, and missed our mark. Three of those, all by halogens or their atoms, had a stage for which no path to a stable product was found, and the other five were off by 0.8 eV on average (about 80%). These checks, and any counts of repeated searches, are from calculations in our DFT code, another code. The quickest 26 of 28 steps that were searched afresh in both codes had the same sort of outcome, though in one a search found only a part of the path. Their r²SCAN+rVV10 barriers and other energies differed by a mean 0.018 eV (under 2%), and by at most 0.05 eV but for two reaction energies (0.13 and 0.28 eV), whose searches probably found different products. The other 2 weren't compared. RPBE has no dispersion term, so can put a state that dispersion binds, as it does a large adsorbed molecule, far too high. The methods' agreement is therefore also counted without it. A value “on a cluster” is a hybrid's on the slab, corrected to the named method on a cluster that is cut from it, and so isn't independent of that hybrid's."], "members": [{"member": "H₂O", "note": "Its own record lists a doubt. The bond may stay as a dative one, so this is an addition across it. In its adsorbed complex a proton is shared or has passed to a base.", "r²SCAN+rVV10": -0.1, "CCSD(T) on a cluster": 0.23, "HSE06-D3(BJ)": 0.13, "rev-vdW-DF2": 0.01, "RPBE": 0.99, "ωB97M-V on a cluster": 0.08}, {"member": "none", "note": "Its own record lists a doubt. The bond may stay as a dative one, so this is an addition across it.", "r²SCAN+rVV10": 0.61, "CCSD(T) on a cluster": 0.89, "HSE06-D3(BJ)": 0.81, "rev-vdW-DF2": 0.65, "RPBE": 1.27, "ωB97M-V on a cluster": 0.76}], "agreement": {"margin": 0.03, "all methods but CCSD(T) on a cluster and RPBE and ωB97M-V on a cluster": {"on_each_member's_sign": {"agree": 1, "disagree": 1}, "on_each_pair's_order": {"agree": 1, "disagree": 0}}, "all methods": {"on_each_member's_sign": {"agree": 1, "disagree": 1}, "on_each_pair's_order": {"agree": 1, "disagree": 0}}, "HSE06-D3(BJ) against r²SCAN+rVV10": {"on_each_member's_sign": {"agree": 1, "disagree": 1}, "on_each_pair's_order": {"agree": 1, "disagree": 0}, "mean_difference": 0.215, "mean_absolute_difference_as_percent_of_the_mean_size": 60.6, "mean_absolute_difference_in_changes_between_members_as_percent_of_their_mean_size": 4.2}, "rev-vdW-DF2 against r²SCAN+rVV10": {"on_each_member's_sign": {"agree": 1, "disagree": 0, "too_close_to_tell": 1}, "on_each_pair's_order": {"agree": 1, "disagree": 0}, "mean_difference": 0.075, "mean_absolute_difference_as_percent_of_the_mean_size": 21.1, "mean_absolute_difference_in_changes_between_members_as_percent_of_their_mean_size": 9.9}, "CCSD(T) on a cluster against r²SCAN+rVV10": {"on_each_member's_sign": {"agree": 1, "disagree": 1}, "on_each_pair's_order": {"agree": 1, "disagree": 0}, "mean_difference": 0.305, "mean_absolute_difference_as_percent_of_the_mean_size": 85.9, "mean_absolute_difference_in_changes_between_members_as_percent_of_their_mean_size": 7.0}, "RPBE against r²SCAN+rVV10": {"on_each_member's_sign": {"agree": 1, "disagree": 1}, "on_each_pair's_order": {"agree": 1, "disagree": 0}, "mean_difference": 0.875, "mean_absolute_difference_as_percent_of_the_mean_size": 246.5, "mean_absolute_difference_in_changes_between_members_as_percent_of_their_mean_size": 60.6}, "ωB97M-V on a cluster against r²SCAN+rVV10": {"on_each_member's_sign": {"agree": 1, "disagree": 1}, "on_each_pair's_order": {"agree": 1, "disagree": 0}, "mean_difference": 0.165, "mean_absolute_difference_as_percent_of_the_mean_size": 46.5, "mean_absolute_difference_in_changes_between_members_as_percent_of_their_mean_size": 4.2}}}, {"quantity": "the adsorption energy, in eV", "methods_and_checks": ["Plane-wave PAW DFT on slabs in VASP 6.6.1, with no zero-point terms. A learned potential proposed the structures, r²SCAN+rVV10 converged them, and any other method is a single point on those. Where 17 saddles from the same search were set against experiments, mostly for small molecules on silicon and metals, r²SCAN+rVV10's energy from the gas was off by 0.38 eV on average (70% of their mean size), and too low in 16. Against seven measured activation energies of eliminations from silanes, halodisilanes and germanes in the gas, r²SCAN+rVV10 with zero-point terms was off by 0.18 eV on average (8%), and missed our mark on the changes between like reactions (0.28 eV off, or about 100% of their mean size). On those molecules ωB97M-V (7%) and CCSD(T) (5%) met our marks. The highest step of one atom's removal didn't predict the measured activation energies of eight whole etches of Si and SiO₂, and missed our mark. Three of those, all by halogens or their atoms, had a stage for which no path to a stable product was found, and the other five were off by 0.8 eV on average (about 80%). These checks, and any counts of repeated searches, are from calculations in our DFT code, another code. The quickest 26 of 28 steps that were searched afresh in both codes had the same sort of outcome, though in one a search found only a part of the path. Their r²SCAN+rVV10 barriers and other energies differed by a mean 0.018 eV (under 2%), and by at most 0.05 eV but for two reaction energies (0.13 and 0.28 eV), whose searches probably found different products. The other 2 weren't compared. RPBE has no dispersion term, so can put a state that dispersion binds, as it does a large adsorbed molecule, far too high. The methods' agreement is therefore also counted without it. A value “on a cluster” is a hybrid's on the slab, corrected to the named method on a cluster that is cut from it, and so isn't independent of that hybrid's."], "members": [{"member": "H₂O", "note": "Its own record lists a doubt. The bond may stay as a dative one, so this is an addition across it. In its adsorbed complex a proton is shared or has passed to a base.", "r²SCAN+rVV10": -1.45, "CCSD(T) on a cluster": -1.11, "HSE06-D3(BJ)": -1.28, "rev-vdW-DF2": -1.34, "RPBE": -0.64, "ωB97M-V on a cluster": -1.2}, {"member": "none", "note": "Its own record lists a doubt. The bond may stay as a dative one, so this is an addition across it.", "r²SCAN+rVV10": -0.79, "CCSD(T) on a cluster": -0.71, "HSE06-D3(BJ)": -0.72, "rev-vdW-DF2": -0.73, "RPBE": -0.44, "ωB97M-V on a cluster": -0.73}], "agreement": {"margin": 0.03, "all methods but CCSD(T) on a cluster and RPBE and ωB97M-V on a cluster": {"on_each_member's_sign": {"agree": 2, "disagree": 0}, "on_each_pair's_order": {"agree": 1, "disagree": 0}}, "all methods": {"on_each_member's_sign": {"agree": 2, "disagree": 0}, "on_each_pair's_order": {"agree": 1, "disagree": 0}}, "HSE06-D3(BJ) against r²SCAN+rVV10": {"on_each_member's_sign": {"agree": 2, "disagree": 0}, "on_each_pair's_order": {"agree": 1, "disagree": 0}, "mean_difference": 0.12, "mean_absolute_difference_as_percent_of_the_mean_size": 10.7, "mean_absolute_difference_in_changes_between_members_as_percent_of_their_mean_size": 15.2}, "rev-vdW-DF2 against r²SCAN+rVV10": {"on_each_member's_sign": {"agree": 2, "disagree": 0}, "on_each_pair's_order": {"agree": 1, "disagree": 0}, "mean_difference": 0.085, "mean_absolute_difference_as_percent_of_the_mean_size": 7.6, "mean_absolute_difference_in_changes_between_members_as_percent_of_their_mean_size": 7.6}, "CCSD(T) on a cluster against r²SCAN+rVV10": {"on_each_member's_sign": {"agree": 2, "disagree": 0}, "on_each_pair's_order": {"agree": 1, "disagree": 0}, "mean_difference": 0.21, "mean_absolute_difference_as_percent_of_the_mean_size": 18.7, "mean_absolute_difference_in_changes_between_members_as_percent_of_their_mean_size": 39.4}, "RPBE against r²SCAN+rVV10": {"on_each_member's_sign": {"agree": 2, "disagree": 0}, "on_each_pair's_order": {"agree": 1, "disagree": 0}, "mean_difference": 0.58, "mean_absolute_difference_as_percent_of_the_mean_size": 51.8, "mean_absolute_difference_in_changes_between_members_as_percent_of_their_mean_size": 69.7}, "ωB97M-V on a cluster against r²SCAN+rVV10": {"on_each_member's_sign": {"agree": 2, "disagree": 0}, "on_each_pair's_order": {"agree": 1, "disagree": 0}, "mean_difference": 0.155, "mean_absolute_difference_as_percent_of_the_mean_size": 13.8, "mean_absolute_difference_in_changes_between_members_as_percent_of_their_mean_size": 28.8}}}, {"quantity": "the reaction energy, in eV", "methods_and_checks": ["Plane-wave PAW DFT on slabs in VASP 6.6.1, with no zero-point terms. A learned potential proposed the structures, r²SCAN+rVV10 converged them, and any other method is a single point on those. Where 17 saddles from the same search were set against experiments, mostly for small molecules on silicon and metals, r²SCAN+rVV10's energy from the gas was off by 0.38 eV on average (70% of their mean size), and too low in 16. Against seven measured activation energies of eliminations from silanes, halodisilanes and germanes in the gas, r²SCAN+rVV10 with zero-point terms was off by 0.18 eV on average (8%), and missed our mark on the changes between like reactions (0.28 eV off, or about 100% of their mean size). On those molecules ωB97M-V (7%) and CCSD(T) (5%) met our marks. The highest step of one atom's removal didn't predict the measured activation energies of eight whole etches of Si and SiO₂, and missed our mark. Three of those, all by halogens or their atoms, had a stage for which no path to a stable product was found, and the other five were off by 0.8 eV on average (about 80%). These checks, and any counts of repeated searches, are from calculations in our DFT code, another code. The quickest 26 of 28 steps that were searched afresh in both codes had the same sort of outcome, though in one a search found only a part of the path. Their r²SCAN+rVV10 barriers and other energies differed by a mean 0.018 eV (under 2%), and by at most 0.05 eV but for two reaction energies (0.13 and 0.28 eV), whose searches probably found different products. The other 2 weren't compared. RPBE has no dispersion term, so can put a state that dispersion binds, as it does a large adsorbed molecule, far too high. The methods' agreement is therefore also counted without it. A value “on a cluster” is a hybrid's on the slab, corrected to the named method on a cluster that is cut from it, and so isn't independent of that hybrid's. A relay comes back unchanged, so it can't change this energy. Any differences here only show which forms of the surface and the product each case's search found."], "members": [{"member": "H₂O", "note": "Its own record lists a doubt. The bond may stay as a dative one, so this is an addition across it. In its adsorbed complex a proton is shared or has passed to a base. It's to the lowest product found. The path's own is +0.55 eV in r²SCAN+rVV10. ", "r²SCAN+rVV10": 0.32, "HSE06-D3(BJ)": 0.51, "rev-vdW-DF2": 0.41, "RPBE": 0.91}, {"member": "none", "note": "Its own record lists a doubt. The bond may stay as a dative one, so this is an addition across it. It's to the lowest product found. The path's own is +0.44 eV in r²SCAN+rVV10. ", "r²SCAN+rVV10": 0.32, "HSE06-D3(BJ)": 0.51, "rev-vdW-DF2": 0.41, "RPBE": 0.91}], "agreement": {"margin": 0.03, "all methods but RPBE": {"on_each_member's_sign": {"agree": 2, "disagree": 0}, "on_each_pair's_order": {"agree": 0, "disagree": 0, "too_close_to_tell": 1}}, "all methods": {"on_each_member's_sign": {"agree": 2, "disagree": 0}, "on_each_pair's_order": {"agree": 0, "disagree": 0, "too_close_to_tell": 1}}, "HSE06-D3(BJ) against r²SCAN+rVV10": {"on_each_member's_sign": {"agree": 2, "disagree": 0}, "on_each_pair's_order": {"agree": 0, "disagree": 0, "too_close_to_tell": 1}, "mean_difference": 0.19, "mean_absolute_difference_as_percent_of_the_mean_size": 59.4, "mean_absolute_difference_in_changes_between_members_as_percent_of_their_mean_size": null}, "rev-vdW-DF2 against r²SCAN+rVV10": {"on_each_member's_sign": {"agree": 2, "disagree": 0}, "on_each_pair's_order": {"agree": 0, "disagree": 0, "too_close_to_tell": 1}, "mean_difference": 0.09, "mean_absolute_difference_as_percent_of_the_mean_size": 28.1, "mean_absolute_difference_in_changes_between_members_as_percent_of_their_mean_size": null}, "RPBE against r²SCAN+rVV10": {"on_each_member's_sign": {"agree": 2, "disagree": 0}, "on_each_pair's_order": {"agree": 0, "disagree": 0, "too_close_to_tell": 1}, "mean_difference": 0.59, "mean_absolute_difference_as_percent_of_the_mean_size": 184.4, "mean_absolute_difference_in_changes_between_members_as_percent_of_their_mean_size": null}}}]}